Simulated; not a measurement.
{"formula": "TiFeRhGe", "space_group": "F-43m", "property": "orbital make-up of the electronic states", "method": {"name": "r²SCAN, with Löwdin's projections of the states", "program": "our DFT code", "known_error": "In our tests on 61 crystals, our DFT code and VASP agreed within 0.05 eV on a centre and 1 point on a share nine times in ten, but another choice of orbitals often changes a share by 10 to 60% of itself, and typically moves a centre by 0.1 eV, or by 0.3 for an early metal's d and 0.7 for a metal's p."}, "notes": ["Our DFT code projects the states on free atoms' orbitals, made orthogonal by Löwdin's method, and our own script averages over energy, so counts and shares are approximate.", "A shell's centre is the mean energy of the middle 80% of its filled states, over all its element's atoms, and its marks are the means around their 10% and 90% points. Its count includes its share of the bonds, so a formally empty shell has one too.", "Energies are from the Fermi level, and states are counted down to −12 eV, or −17 for Ti 3d, Ge 4s and Ge 4p. A shell may have gaps between its marks, so its centre is a mean and needn't be a level. Weight in a distant band can pull a mark far out, and the centre too.", "Densities of states are of both spins, and are converged to about 5%, except beside narrow peaks and in dips. Those at the Fermi level are averaged over about 0.1 eV, so beside a steep edge they take in its tail.", "The rest of the states lies in shells that aren't named, such as most elements' outer s, or in no orbital, as between the atoms. Most metals' empty p shells aren't projected on, so their neighbours' counts and shares take in part of that weight.", "The remaining notes are on the crystal's structure and ground state.", "r²SCAN puts the magnetic metals Cr, Fe and Co too low in energy beside many of their compounds, so one that has been made can seem unstable, most of all where that element is among its competing phases.", "r²SCAN can give a metal moments that are too large, or that the real one lacks, and can choose the wrong order."], "caution": "The crystal's structure or ground state is in some doubt; see the notes after the results.", "structure": {"cell": {"a": 5.985}, "sites": [["Ti", "4a", 0, 0, 0], ["Fe", "4c", 0.25, 0.25, 0.25], ["Rh", "4d", 0.75, 0.75, 0.75], ["Ge", "4b", 0.5, 0.5, 0.5]], "relaxed_in": "r²SCAN", "starting_structure": "a calculated one from the Open Quantum Materials Database"}, "values": {"filled_shells": {"Ti 3d": {"electrons_per_atom": 2.9, "centre_eV": -2.56, "lower_mark_eV": -5.6, "upper_mark_eV": -0.7}, "Fe 3d": {"electrons_per_atom": 7.0, "centre_eV": -1.91, "lower_mark_eV": -4.1, "upper_mark_eV": -0.5}, "Rh 4d": {"electrons_per_atom": 8.4, "centre_eV": -3.52, "lower_mark_eV": -5.4, "upper_mark_eV": -1.5}, "Ge 4s": {"electrons_per_atom": 1.4, "centre_eV": -10.13, "lower_mark_eV": -11.0, "upper_mark_eV": -5.6}, "Ge 4p": {"electrons_per_atom": 3.2, "centre_eV": -4.41, "lower_mark_eV": -6.3, "upper_mark_eV": -1.4}}, "states_at_the_fermi_level_per_eV_per_atom": 0.3, "mean_states_per_eV_per_atom_in_ranges_from_the_fermi_level": {"−1.5 to 0 eV": 0.83, "−0.3 to 0 eV": 0.44, "0 to 0.3 eV": 0.29, "0 to 1.5 eV": 0.56}, "shares_at_the_fermi_level_percent": {"Fe 3d": 36, "Ti 3d": 24, "Rh 4d": 20, "Ge 4p": 12, "Ge 4s": 1, "the rest": 7}, "states_at_the_fermi_level_per_eV_per_atom_of_its_element": {"Ti 3d": 0.29, "Fe 3d": 0.43, "Rh 4d": 0.24, "Ge 4s": 0.014, "Ge 4p": 0.14}}, "ground_state": {"method": "r²SCAN", "program": "our DFT code", "energy_above_hull_meV_per_atom": 74, "magnetic_order": "antiferromagnetic"}, "notes_on_the_results": {"notes": ["Within 1.5 eV of the Fermi level the density of states, per eV and atom and averaged over about 0.1 eV, is highest (1.63) at the upper end of that range. Within 1.5 eV of the Fermi level it is lowest (0.28) at +0.10 eV.", "The remaining notes are on the crystal's structure and ground state.", "In its magnetic order, a distortion strains the crystal by up to 0.5%, which is averaged out in the structure that is given."]}, "run_times": {"this_property": ["Our DFT code, r²SCAN single point with density of states (8 atoms, 486 k-points, 2,816-point k-mesh for the density of states, spin-polarised): 49 s on 16 vCPUs (AMD EPYC)."]}}